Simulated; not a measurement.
{"fragment": "(CH3)2NNH2", "formula": "C2H8N2", "covered_by": "NH*, 8 in the cell, or 7.8 a nm²", "face": "Ir(111)", "about": "Part of a network of reactions for the thermal atomic layer deposition of Ir on itself. The slab was cut from the crystal at rev-vdW-DF2's lattice (a = 3.859 Å), and is 11.1 Å thick, with its lowest 67% of atoms held. In rev-vdW-DF2's tests of this slab with Cl, CO and an adatom, a finer k-mesh than the energies' moved an energy of adsorption by up to 0.02 eV (1.0%), a wider cell (where the site was the same) by 0.05 eV (2.3%), and more held layers by 0.06 eV (2.9%), where the percentages are of those energies' mean size.", "method": "Plane-wave PAW DFT in our DFT code. rev-vdW-DF2 made the structures and vibrations, from starts that learned potentials proposed, and r²SCAN+rVV10, optB88-vdW and RPBE are single points on those structures. optB88-vdW is close kin to rev-vdW-DF2, so their agreement shows little. RPBE has no dispersion, so it binds large fragments too weakly, to the slab and to each other. A star marks what is adsorbed. Energies are electronic, with no zero-point energy unless they say so. PET-MAD ran with D3 dispersion. The slab is Ir96, with its lowest 64 atoms held, in a cell of 1.03 nm² by 30 Å, with a dipole correction. Its k-mesh is 2×2 shifted for structures and 3×3 shifted for energies, which are extrapolated from a Gaussian smearing of 0.2 eV. Each energy had a search for lower electronic states. rev-vdW-DF2's also tested for a magnet, and the other methods have spin only where it found one. In a bond or a structure the slab's atoms are marked (s) and the layer's (l), and z is from the slab's highest atom under the layer alone. Atoms count as bonded within 1.22 times the sum of their covalent radii plus 0.1 Å, and hollows of different stacking aren't told apart. Wavenumbers are with the slab held still, so by the reduced mass the stretch of a bond to one of its atoms is too low, by up to about half where that atom is much the lighter. The layer is held still too, so the stretch of a heavy atom's bond to one of its light atoms can be several times too low. The layer's copies are spectators, and whatever the equation names is added to them. Every structure has that same count, which stay whole on the slab but are arranged anew, and its energy is taken against the layer alone, as its own search arranged it, which needn't be the lowest way. What is added can squeeze the spectators into the rest of a small cell, which can cost more than on a wide face at this coverage. Only a metal atom that is added, bare or in a complex, may bond to spectators, and not if one of its ligands is their like. Any other bond to one counts as another species, and so as another step. Whether such a layer would form, or last at a process's temperature, isn't tested here.", "the_layer_alone_in_rev-vdW-DF2": {"copies_by_their_bonds": {"N to 3 Ir": 8}}, "known_errors": ["Against 9 binding energies of H, O and small molecules on Ru, Rh and Ir, derived from measurements, the mean absolute error was 0.33 eV (29% of the mean size) in rev-vdW-DF2, 0.49 (43%) in r²SCAN+rVV10, 0.33 (29%) in optB88-vdW and 0.29 (25%) in RPBE. In rev-vdW-DF2, all of them were too strong. RPBE's error is mostly that of NH₃ and two alkanes, which it binds too weakly or not at all. In rev-vdW-DF2, 7 differences between them of over 0.2 eV (0.61 on average) were 25% off, and 100% had the right sign. So rev-vdW-DF2 missed our pass mark (0.2 eV and 25%, with differences under 50% off and 85% right in sign). Trends between faces are barely tested. No measured case had a halogen, a precursor or a large ligand, or was on Mo or a compound.", "That check is of clean faces. Among spectators only two values were checked, water's binding among O on Ru and CO's barrier to burning among O on Rh (with 0.44 of a layer, against the measured 0.5), and the mean absolute error was 0.18 eV (20% of the mean size) in rev-vdW-DF2, 0.33 (37%) in r²SCAN+rVV10, 0.18 (21%) in optB88-vdW and 0.27 (30%) in RPBE. These are too few for a pass.", "A lower arrangement may exist. A fragment that is no step's reactant has seldom had such a start.", "Of 161 random states and tops on covered faces, a search twice as long from another seed found one lower by over 0.1 eV for 29 (18%), by 1.12 eV at most, and only a higher one for 25. It found one for 1 of the 2 that had none.", "In 14 random cases with no spin in the narrower cells, VASP's r²SCAN+rVV10 gave the saddles' heights over their two ends within 0.008 eV of this program's on average (1.0% of their mean size), and 0.04 eV at worst."], "search": "The learned potential PET-MAD relaxed 72 starts, and then 32 changes to the lowest. One more had DFT's state on the clean face, held while the spectators settled. Another learned potential relaxed the lowest again. DFT relaxed 5 of the proposed structures.", "reaction": "(CH3)2NNH2(g) → (CH3)2NNH2*", "its_energy_eV": {"covered": {"rev-vdW-DF2": -0.77, "r²SCAN+rVV10": -0.86, "optB88-vdW": -0.86, "RPBE": -0.08, "range": "0.78 eV, 121% of their mean size (0.09 eV without RPBE)", "signs": "agree"}, "clean": {"rev-vdW-DF2": -1.85, "r²SCAN+rVV10": -2.19, "optB88-vdW": -1.83, "RPBE": -0.47}}, "rise_from_the_clean_face_eV": {"rev-vdW-DF2": 1.08, "r²SCAN+rVV10": 1.33, "optB88-vdW": 0.97, "RPBE": 0.39, "range": "0.94 eV, 100% of their mean size (0.36 eV without RPBE)", "signs": "agree"}, "in_rev-vdW-DF2": {"bonded": "it lies clear of the slab", "bonded_on_the_clean_face": "N to 1 Ir (×2)", "bonds_to_the_slab_Å": "none, and the nearest contact is 2.83 Å", "own_bonds_Å": {"C1–N5": 1.46, "N5–C6": 1.46, "N5–N10": 1.43}, "bader_charge_e": -0.02, "bader_charges_e": {"C1": 0.3, "N5": -0.65, "C6": 0.35, "N10": -0.68}, "work_function_eV": {"the_layer_alone": 2.9, "with_it": 2.84}, "wavenumbers_cm-1": "51 55 75 100 107 120 262 298 372 413 431 490 803 944 1003 1055 1079 1131 1197 1238 1311 1383 1407 1425 1431 1441 1454 1601 2805 2833 2947 2985 2994 3038 3156 3237", "to_the_nearest_spectators_Å": ["N5–H(l) 1.98", "H2–H(l) 2.62", "N10–H(l) 2.63"], "structure_Å": "C1 0.00 0.00 3.76; H2 0.38 0.03 2.73; H3 -0.07 -1.05 4.08; H4 0.71 0.52 4.44; N5 -1.33 0.61 3.81; C6 -1.92 0.53 5.13; H7 -1.32 1.06 5.90; H8 -2.01 -0.53 5.43; H9 -2.92 0.98 5.11; N10 -1.31 1.99 3.40; H11 -0.52 2.47 3.87; H12 -1.10 2.01 2.39; H(l) -2.17 -0.17 2.19; H(l) 1.78 2.19 2.19; H(l) -3.64 2.20 2.19"}, "notes": ["(CH3)2NNH2* is bound differently on the clean face (N to 1 Ir (×2)), so the two faces' values are of unlike states."], "run_times": ["a search for a fragment's layers with the learned potential PET-MAD (136 atoms): 1,955 s on 16 vCPUs (AMD EPYC).", "anneals by molecular dynamics, and relaxations with a learned potential, and not DFT (112 atoms): 103 s on one shared H100.", "relaxations with a learned potential, and not DFT, 2 runs (112 to 124 atoms): 1 s each on one shared H100.", "rev-vdW-DF2 relaxation of a slab in our DFT code, 9 runs (112 to 124 atoms): 80 to 512 s each on 16 vCPUs (AMD EPYC, Intel Xeon).", "rev-vdW-DF2 single point on a slab in our DFT code, with a search for lower electronic states, 4 runs (112 to 124 atoms): 55 to 823 s each on 16 vCPUs (AMD EPYC).", "a search for a fragment's poses with the learned potential PET-MAD (108 atoms): 702 s on 16 vCPUs (AMD EPYC).", "a search for a fragment's poses among spectators with the learned potential PET-MAD (124 atoms): 571 s on 16 vCPUs (AMD EPYC).", "a search for spectators' places around a held fragment with the learned potential PET-MAD (124 atoms): 124 s on 16 vCPUs (Intel Xeon).", "r²SCAN+rVV10 single point on a slab in our DFT code, with a search for lower electronic states, 2 runs (112 to 124 atoms): 339 to 798 s each on 16 vCPUs (Intel Xeon).", "optB88-vdW single point on a slab in our DFT code, with a search for lower electronic states, 2 runs (112 to 124 atoms): 108 to 177 s each on 16 vCPUs (AMD EPYC).", "RPBE single point on a slab in our DFT code, with a search for lower electronic states, 2 runs (112 to 124 atoms): 57 to 94 s each on 16 vCPUs (AMD EPYC).", "rev-vdW-DF2 force constants of an adsorbate by finite differences in our DFT code, 2 runs (124 atoms): 1,088 to 1,935 s each on 16 vCPUs (AMD EPYC, Intel Xeon)."]}